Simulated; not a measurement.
{"formula": "CaNi4Sn", "space_group": "F-43m", "property": "relaxed structure and formation energy", "method": {"name": "r²SCAN", "program": "dft", "known_error": "On alloys and other crystals with few anions or none in our tests, it missed measured formation enthalpies by 0.05 eV per atom and volumes by 1.5% on average. Its competing phases and elements may have used any of our builds. Put on one zero, their energies agreed within 0.13 meV per atom in nine of ten, but about one magnetic run in fifty ended in another state."}, "notes": ["A learned potential took the relaxation's first steps, and DFT finished it. No distortion of lower symmetry was looked for, except any that an order of spins or orbitals brings, so the crystal may be unstable against one.", "The values with spin–orbit coupling rest on a further run, with no atom moved. All the others leave it out.", "The hull is built from a list of measured and predicted phases of these elements, in the same method. Most of those were relaxed by a learned potential and then loosely by DFT, which in a few left the potential's cell as it was.", "In our tests the cohesive energies of 22 transition metals missed by 0.4 eV per atom on average, and a compound carries its elements' errors in proportion.", "The states at the Fermi level are averaged over about 0.1 eV.", "The formation energy is relative to fcc Ca, ferromagnetic fcc Ni and grey Sn.", "Our list of phases has no other structure of this formula, so none was compared.", "r²SCAN puts grey tin, the reference for Sn, about 0.1 eV per atom too far below white tin, the metal (against the real difference in Mehl et al., arXiv:2010.07168). So a metal's formation energy can be about 0.1 eV too high for each Sn atom, as our fit to measured intermetallics also finds, with a wide scatter. That changes its energy above the hull only where elemental Sn is a competing phase."], "values": {"formation_energy_eV_per_atom": -0.154, "energy_above_hull_meV_per_atom": 97, "cohesive_energy_eV_per_atom": 4.15, "band_gap_eV": 0.0, "states_at_fermi_level_per_eV_per_atom": 0.81, "unenhanced_sommerfeld_coefficient_mJ_per_K2_per_mol_of_atoms": 1.9, "density_g_per_cm3": 7.7, "volume_Å3_per_atom": 14.15, "magnetic_order": "none", "formation_energy_with_spin_orbit_eV_per_atom": -0.153, "band_gap_with_spin_orbit_eV": 0.0, "states_at_fermi_level_with_spin_orbit_per_eV_per_atom": 0.81, "dimensions_of_bonding": 3, "is_polar": false, "nearest_neighbours_Å": {"Ni–Ni": 2.44, "Ca–Ni": 2.89, "Ni–Sn": 2.89}, "neighbours": {"Ca": "12 Ni at 2.89 Å and 4 Sn at 3.02 Å", "Ni": "6 Ni (3 at 2.44 and 3 at 2.49 Å), 3 Sn at 2.89 Å and 3 Ca at 2.89 Å [icosahedron]", "Sn": "12 Ni at 2.89 Å and 4 Ca at 3.02 Å"}, "lowest_mixture_of_other_formulas": [{"formula": "Ni", "share_of_atoms": 0.583}, {"formula": "Ca2NiSn2", "space_group": "C2/m", "share_of_atoms": 0.417, "formation_energy_eV_per_atom": -0.602, "structure_is_from": "OQMD"}], "energy_above_that_mixture_meV_per_atom": 97}, "structure": {"cell": {"a": 6.976}, "sites": [["Ca", "4a", 0, 0, 0], ["Ni", "16e", 0.6239, 0.6239, 0.6239], ["Sn", "4c", 0.25, 0.25, 0.25]], "relaxed_in": "r²SCAN", "before_relaxation": {"source": "a calculated one from the Alexandria database", "space_group": "F-43m", "cell": {"a": 7.054}, "sites": [["Ca", "4a", 0, 0, 0], ["Ni", "16e", 0.6241, 0.6241, 0.6241], ["Sn", "4c", 0.25, 0.25, 0.25]]}}, "notes_on_the_results": {"notes": ["The relaxed crystal is itself among the listed phases, one from Alexandria.", "No lower state came from starting with parallel or opposed spins."]}, "run_times": {"relaxation_and_ground_state": ["The learned potential PET-OMat, first guess at the structure, which DFT may not use (6 atoms): 10 s on 4 vCPUs (AMD EPYC).", "r²SCAN single point, 13 runs: from 5 s (6 atoms, 7×7×7 k-mesh, light settings) to 23 s (12 atoms, 216 k-points, spin-polarised, light settings) on 4 vCPUs (AMD EPYC), summing to 2.5 min.", "r²SCAN relaxation (6 atoms, 432 k-points, 6 steps): 8 s on 4 vCPUs (AMD EPYC).", "r²SCAN single point with band energies (6 atoms, 8×8×8 k-mesh, bands at 96 k-points): 11 s on 4 vCPUs (AMD EPYC).", "r²SCAN single point with density of states (6 atoms, 6×6×6 k-mesh, 12×12×12 k-mesh for the density of states): 8 s on 4 vCPUs (AMD EPYC).", "r²SCAN+SOC single point with density of states (6 atoms, 6×6×6 k-mesh, 12×12×12 k-mesh for the density of states): 12 s on 16 vCPUs (AMD EPYC).", "Together these used 16 vCPU-minutes."]}}